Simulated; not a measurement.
{"formula": "Na2YNpTe4", "space_group": "P2/m", "property": "band gap", "method": {"name": "HSE06, without phonons or spin–orbit coupling", "program": "dft", "known_error": "We have no test on such magnets, and in our tests on four magnetic dioxides of actinides HSE06 missed the measured gap by 0.3 eV on average."}, "notes": ["Whether the gap is direct is judged in the zone of the magnetic cell, which is twice as large as the crystal's primitive cell and folds its bands.", "Spin–orbit coupling, which is left out, splits the 5f bands of neptunium, and may change this gap markedly.", "The remaining notes are on the crystal's structure and ground state.", "A partly filled 5f shell has several states in r²SCAN, and a calculation can end in one that is up to 0.1 eV per atom above the lowest, with another gap and another ranking of the magnetic orders.", "The ground state's moments on neptunium are the spins alone, without the orbital moments that spin–orbit coupling brings. The real moments on neptunium, and their order, may be quite different, or they may vanish.", "r²SCAN+rVV10 can choose the wrong magnetic order, or give one to a crystal that really has none."], "caution": "Some of these results are doubtful; see the notes after them.", "values": {"band_gap_eV": 1.66, "gap_type": "direct", "least_direct_gap_eV": 1.66, "band_gap_with_spin_orbit_eV": null}, "structure": {"cell": {"a": 7.741, "b": 4.455, "c": 7.846, "beta": 109.06}, "sites": [["Na", "1a", 0, 0, 0], ["Na", "1e", 0.5, 0.5, 0], ["Y", "1f", 0, 0.5, 0.5], ["Np", "1g", 0.5, 0, 0.5], ["Te", "2m", 0.2401, 0, 0.7368], ["Te", "2n", 0.2469, 0.5, 0.2596]], "relaxed_in": "r²SCAN+rVV10", "starting_structure": "a calculated one from the Alexandria database"}, "ground_state": {"method": "r²SCAN+rVV10", "program": "dft", "energy_above_hull_meV_per_atom": 2, "band_gap_eV": 1.05, "band_gap_with_spin_orbit_eV": 0.73, "magnetic_order": "antiferromagnetic", "kind_of_order_is_decided_in_this_method": false}, "notes_on_the_results": {"notes": ["HSE06's state is the lower of two that were found with the d or f orbitals filled differently, by 3 meV per atom.", "HSE06 with spin–orbit coupling isn't set up here for magnets. The change that the coupling makes in r²SCAN+rVV10 would leave a gap of 1.34 eV, but what it does to this partly filled shell there needn't hold in HSE06.", "The remaining notes are on the crystal's structure and ground state.", "Its orders lie further apart than couplings of spins could put them, mostly by their fillings of the 5f orbitals, so the order is in doubt.", "A run with spin–orbit coupling can settle in several states, so it was started both afresh and from the saved density of a run without the coupling. The start from the density gives the values with the coupling, since it ended 177 meV per Np atom below the fresh start, which had a gap of 0.51 eV. These starts can't rule out a still lower state. Each run that read the density was on the DFT code, and its time includes a repeat of the run that saved it."]}, "run_times": {"this_property": ["HSE06 single point with band energies (16 atoms, 16 k-points, bands at 4 k-points, spin-polarised): 34 min on 16 vCPUs (AMD EPYC).", "HSE06 single point with band energies (16 atoms, 16 k-points, bands at 4 k-points, spin-polarised): 8.8 min on 32 vCPUs (Intel Xeon).", "PBEsol+U single point, 2 runs (16 atoms, 9 k-points, spin-polarised): 21 s to 2.4 min each on 4 vCPUs (Intel Xeon).", "PBEsol+U search for the lowest filling of the orbitals (16 atoms, 9 k-points, spin-polarised, light settings): 4.6 min on 4 vCPUs (Intel Xeon).", "Together these used 14 vCPU-hours."]}}